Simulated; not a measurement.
{"formula": "PbP2O7", "space_group": "P2_1", "property": "relaxed structure and formation energy", "method": {"name": "r²SCAN", "program": "dft", "known_error": "On oxides and halides in our tests, it missed measured formation enthalpies by 0.07 eV per atom and volumes by 1% on average. Its competing phases and elements may have used any of our builds. Put on one zero, their energies agreed within 0.13 meV per atom in nine of ten, but about one magnetic run in fifty ended in another state."}, "notes": ["The values with spin–orbit coupling rest on a further run, with no atom moved. All the others leave it out. In our tests on four compounds of Pb, formation energies lay 0.12 eV per atom below measured enthalpies on average without the coupling, and 0.03 below with it.", "The hull is built from a list of measured and predicted phases of these elements, in the same method. Most of those were relaxed by a learned potential and then loosely by DFT, which in a few left the potential's cell as it was.", "Without spin–orbit coupling, which lowers free atoms of Tl, Pb, Bi and Po, the cohesive energy is too high.", "A label such as P1 counts that element's sites, in the structure's order.", "The formation energy is relative to fcc Pb, black P (measured enthalpies usually start from red P or else from white P, which lies higher) and O₂ molecules.", "The gap in r²SCAN is typically 20 to 30% too narrow, by our tests."], "caution": "Some of these results are doubtful; see the notes after them.", "structure": {"cell": {"a": 4.979, "b": 8.343, "c": 7.301, "beta": 110.88}, "sites": [["Pb", "2a", 0.0096, 0, 0.2239], ["P", "2a", 0.3905, 0.8166, 0.985], ["P", "2a", 0.3877, 0.7278, 0.5961], ["O", "2a", 0.2191, 0.5737, 0.5892], ["O", "2a", 0.2565, 0.6568, 0.0038], ["O", "2a", 0.2424, 0.9616, 0.0319], ["O", "2a", 0.2919, 0.196, 0.3525], ["O", "2a", 0.2875, 0.3105, 0.8976], ["O", "2a", 0.2822, 0.8226, 0.4077], ["O", "2a", 0.3484, 0.8437, 0.7591]], "relaxed_in": "r²SCAN", "before_relaxation": {"source": "a calculated one from the Open Quantum Materials Database", "space_group": "P2_1", "cell": {"a": 4.914, "b": 8.169, "c": 7.023, "beta": 109.23}, "sites": [["Pb", "2a", 0.0025, 0, 0.2258], ["P", "2a", 0.3929, 0.8193, 0.982], ["P", "2a", 0.4048, 0.7225, 0.5808], ["O", "2a", 0.247, 0.5606, 0.5796], ["O", "2a", 0.2481, 0.6597, 0.0092], ["O", "2a", 0.2493, 0.9742, 0.0235], ["O", "2a", 0.2706, 0.1999, 0.3765], ["O", "2a", 0.2849, 0.3035, 0.8987], ["O", "2a", 0.2913, 0.8153, 0.3842], ["O", "2a", 0.357, 0.843, 0.7472]]}}, "values": {"formation_energy_eV_per_atom": -1.937, "energy_above_hull_meV_per_atom": 35, "cohesive_energy_eV_per_atom": 4.88, "band_gap_eV": 2.56, "gap_is_direct": false, "least_direct_gap_eV": 2.57, "density_g_per_cm3": 4.47, "volume_Å3_per_atom": 14.17, "magnetic_order": "none", "formation_energy_with_spin_orbit_eV_per_atom": -1.908, "band_gap_with_spin_orbit_eV": 2.58, "least_direct_gap_with_spin_orbit_eV": 2.6, "dimensions_of_bonding": 3, "is_polar": true, "nearest_neighbours_Å": {"P–O": 1.51, "Pb–O": 2.13}, "neighbours": {"Pb": "6 O (2 at 2.13, 2 at 2.14 and 2 at 2.16 Å) [PbO₆ octahedron, angles 85 to 99°]", "P1 and P2": "4 O at 1.51 to 1.60 Å", "O1, O2, O3, O4, O5 and O6": "1 P at 1.51 to 1.53 Å and 1 Pb at 2.13 to 2.16 Å (P–O–Pb 129 to 151°)", "O7": "2 P at 1.60 Å (132° apart)"}, "lowest_mixture_of_other_formulas": [{"formula": "PbP2O6", "space_group": "P2_1/c", "share_of_atoms": 0.9, "formation_energy_eV_per_atom": -2.188, "structure_is_from": "the Materials Project"}, {"formula": "O2", "space_group": "C2/m", "share_of_atoms": 0.1, "formation_energy_eV_per_atom": -0.028, "structure_is_from": "the Materials Project"}], "energy_above_that_mixture_meV_per_atom": 35}, "notes_on_the_results": {"notes": ["DFT reaches this structure both by itself and after a learned potential has taken the relaxation's first steps. No distortion of lower symmetry was looked for, except any that an order of spins or orbitals brings, so the crystal may be unstable against one.", "Through its 6 O, Pb shares corners with 6 P. Through its 4 O, each P shares corners with 3 Pb and 1 P (P–O–P 132°).", "Another structure of this formula, one built by analogy with a form of GeP₂O₇, in space group P-1, lies 2 meV per atom below the crystal, which counts as a tie, and has nearly the same volume.", "No moments survive from a start with parallel spins.", "The band gap is indirect, from a point near k = (0.09, 0, −0.27) to Γ. At their nearest, the two edges' k-points lie 0.23 Å⁻¹ apart. The least direct gap lies at Γ. Here k is in the reciprocal axes of the conventional cell."]}, "run_times": {"relaxation_and_ground_state": ["The learned potential PET-MAD, first guess at the structure, which DFT may not use (20 atoms): 14 s on 4 vCPUs (AMD EPYC).", "r²SCAN single point, 3 runs (20 atoms): from 13 s (24 k-points) to 37 s (40 k-points, spin-polarised) on 4 vCPUs (Intel Xeon), summing to 85 s.", "r²SCAN single point (20 atoms, 144 k-points): 18 s on 16 vCPUs (Intel Xeon).", "r²SCAN relaxation, 2 runs (20 atoms, 6 steps): 13 s (24 k-points) and 22 s (40 k-points) on 16 vCPUs (Intel Xeon).", "r²SCAN single point with band energies (20 atoms, 40 k-points, bands at 86 k-points): 34 s on 16 vCPUs (Intel Xeon).", "r²SCAN single point with band energies (20 atoms, 40 k-points, bands at 15 k-points): 32 s on 4 vCPUs (Intel Xeon).", "r²SCAN+SOC single point with band energies (20 atoms, 24 k-points, bands at 13 k-points): 28 s on 16 vCPUs (Intel Xeon).", "Together these used 39 vCPU-minutes."]}}